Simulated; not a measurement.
{"formula": "MgCoSn", "space_group": "Pnma", "property": "relaxed structure and formation energy", "method": {"name": "r²SCAN", "program": "dft", "known_error": "On magnetic metals in our tests, it missed measured formation enthalpies by 0.08 eV per atom and volumes by 2% on average. Its competing phases and elements may have used any of our builds. Put on one zero, their energies agreed within 0.13 meV per atom in nine of ten, but about one magnetic run in fifty ended in another state."}, "notes": ["A learned potential took the relaxation's first steps, and DFT finished it. No distortion of lower symmetry was looked for, except any that an order of spins or orbitals brings, so the crystal may be unstable against one.", "The values with spin–orbit coupling rest on a further run, with no atom moved and the spins started along c. All the others leave it out.", "The hull is built from a list of measured and predicted phases of these elements, in the same method. Most of those were relaxed by a learned potential and then loosely by DFT, which in a few left the potential's cell as it was.", "In our tests the cohesive energies of 22 transition metals missed by 0.4 eV per atom on average, and a compound carries its elements' errors in proportion.", "The states at the Fermi level are averaged over about 0.1 eV.", "The formation energy is relative to hcp Mg, ferromagnetic fcc Co (lower in r²SCAN than its usual form) and grey Sn.", "r²SCAN puts the magnetic metals Cr, Fe and Co too low in energy beside many of their compounds, so one that has been made can seem unstable, most of all where that element is among its competing phases. In our tests, the formation energies of CoSb, Co₂P, Zr₂Co, HfCo₂, FeGe, FeSi and Cr₃Si lay about 0.1 to 0.2 eV per atom above measured ones, but those of Pt's alloys with Cr or Fe (CrPt₃, FePt, FePt₃ and Fe₃Pt) lay about as far below. r²SCAN puts grey tin, the reference for Sn, about 0.1 eV per atom too far below white tin, the metal (against the real difference in Mehl et al., arXiv:2010.07168). So a metal's formation energy can be about 0.1 eV too high for each Sn atom, as our fit to measured intermetallics also finds, with a wide scatter. That changes its energy above the hull only where elemental Sn is a competing phase.", "r²SCAN can give a metal moments that are too large, or that the real one lacks, and can choose the wrong order."], "caution": "Some of these results are doubtful; see the notes after them.", "values": {"formation_energy_eV_per_atom": -0.043, "energy_above_hull_meV_per_atom": 87, "cohesive_energy_eV_per_atom": 3.28, "band_gap_eV": 0.0, "states_at_fermi_level_per_eV_per_atom": 0.28, "unenhanced_sommerfeld_coefficient_mJ_per_K2_per_mol_of_atoms": 0.67, "density_g_per_cm3": 6.0, "volume_Å3_per_atom": 18.64, "magnetic_order": "antiferromagnetic", "kind_of_order_is_decided_in_this_method": true, "net_moment_μB_per_formula_unit": 0.0, "formation_energy_with_spin_orbit_eV_per_atom": -0.044, "band_gap_with_spin_orbit_eV": 0.0, "states_at_fermi_level_with_spin_orbit_per_eV_per_atom": 0.29, "dimensions_of_bonding": 3, "is_polar": false, "nearest_neighbours_Å": {"Co–Sn": 2.53, "Mg–Co": 2.66}, "neighbours": {"Mg": "4 Co (1 at 2.66, 2 at 2.72 and 1 at 2.75 Å) and 6 Sn at 2.91 to 3.17 Å", "Co": "4 Sn (1 at 2.53, 1 at 2.58 and 2 at 2.62 Å), 4 Mg (1 at 2.66, 2 at 2.72 and 1 at 2.75 Å) and 2 Co at 2.83 Å", "Sn": "4 Co (1 at 2.53, 1 at 2.58 and 2 at 2.62 Å) and 6 Mg at 2.91 to 3.17 Å"}, "shortest_distances_of_other_pairs_Å": {"Mg–Mg": 3.87}, "lowest_mixture_of_other_formulas": [{"formula": "Mg2Sn", "space_group": "Fm-3m", "share_of_atoms": 0.5, "formation_energy_eV_per_atom": -0.26, "structure_is_from": "the Materials Project"}, {"formula": "Co", "share_of_atoms": 0.333}, {"formula": "Sn", "share_of_atoms": 0.167}], "energy_above_that_mixture_meV_per_atom": 87}, "structure": {"cell": {"a": 8.445, "b": 4.308, "c": 6.147}, "sites": [["Mg", "4c", 0.1127, 0.25, 0.2108], ["Co", "4c", 0.3922, 0.25, 0.9811], ["Sn", "4c", 0.1565, 0.25, 0.7131]], "relaxed_in": "r²SCAN", "before_relaxation": {"source": "a calculated one from the Open Quantum Materials Database", "space_group": "Pnma", "cell": {"a": 8.511, "b": 4.292, "c": 6.094}, "sites": [["Mg", "4c", 0.1073, 0.25, 0.2061], ["Co", "4c", 0.3902, 0.25, 0.9761], ["Sn", "4c", 0.1589, 0.25, 0.7074]]}}, "notes_on_the_results": {"notes": ["Another structure of this formula, one built by analogy with a form of MgCoGe, in space group P4/nmm, lies 3 meV per atom above the crystal, which counts as a tie, and has nearly the same volume.", "The relaxed crystal is itself among the listed phases, one from OQMD.", "In its magnetic order, a distortion shifts atoms by up to 0.06 Å, which is averaged out in the structure that is given.", "It has no gap, as the valence and conduction bands overlap, by at least 0.42 eV.", "With spin–orbit coupling it has no gap, as the valence and conduction bands overlap by at least 0.40 eV. Without it there is none, as they overlap by at least 0.42 eV. The two overlaps come from different k-points, so a change in them needn't all be the coupling's."]}, "run_times": {"relaxation_and_ground_state": ["The learned potential PET-OMat, first guess at the structure, which DFT may not use (12 atoms): 10 s on 4 vCPUs (AMD EPYC).", "r²SCAN single point, 3 runs (12 atoms): from 15 s (210 k-points, light settings) to 20 s (54 k-points, spin-polarised) on 4 vCPUs (AMD EPYC), summing to 51 s.", "r²SCAN single point, 31 runs (spin-polarised): from 12 s (12 atoms, 210 k-points, light settings) to 51 s (24 atoms, 192 k-points) on 16 vCPUs (AMD EPYC), summing to 12 min.", "r²SCAN relaxation, 7 runs: from 17 s (12 atoms, 384 k-points, 3 steps) to 65 s (24 atoms, 90 k-points, spin-polarised, 8 steps) on 16 vCPUs (AMD EPYC), summing to 3.9 min.", "r²SCAN single point with band energies, 3 runs (24 atoms, 192 k-points, spin-polarised): from 56 s (bands at 25 k-points) to 2.2 min (bands at 174 k-points) on 16 vCPUs (AMD EPYC), summing to 4.2 min.", "r²SCAN single point with density of states (24 atoms, 40 k-points, 320-point k-mesh for the density of states, spin-polarised): 46 s on 16 vCPUs (AMD EPYC).", "r²SCAN+SOC single point with density of states (24 atoms, 40 k-points, 320-point k-mesh for the density of states): 2.6 min on 16 vCPUs (AMD EPYC).", "r²SCAN+SOC single point with band energies (24 atoms, 40 k-points, bands at 15 k-points): 86 s on 16 vCPUs (AMD EPYC).", "Together these used 6.6 vCPU-hours."]}}